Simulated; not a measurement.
{"formula": "CrCoAs", "space_group": "Pnma", "property": "Bader charges", "method": {"name": "r²SCAN, with Bader's analysis of the density", "program": "our DFT code", "known_error": "In our tests on over 100 crystals, our DFT code's and VASP's mean charges of an element differed by 0.01 e in the median, and by about 0.3 e at most, in perchlorates, where our DFT code's match a calculation with all the electrons."}, "notes": ["A Bader charge is not an oxidation state: in a salt it's usually smaller, and in an alloy it also counts how the atoms share the space.", "Our own script averages the atoms' charges, and gives any maximum of the density on a bond between two like atoms of a non-metal or metalloid to those atoms.", "Electrons between the atoms, as in an electride, count as an atom's unless the density has a maximum there.", "The remaining notes are on the crystal's structure and ground state.", "r²SCAN puts the magnetic metals Cr, Fe and Co too low in energy beside many of their compounds, so one that has been made can seem unstable, most of all where that element is among its competing phases.", "r²SCAN can give a metal moments that are too large, or that the real one lacks, and can choose the wrong order.", "r²SCAN's large moments on Cr made several metals' volumes over 5% too large in our tests."], "caution": "The crystal's structure or ground state is in some doubt; see the notes after the results.", "values": {"mean_charges_e": {"Cr": 0.91, "Co": -0.05, "As": -0.86}, "mean_basin_volumes_Å3": {"Cr": 11.1, "Co": 11.7, "As": 17.1}}, "structure": {"cell": {"a": 6.139, "b": 3.756, "c": 6.925}, "sites": [["Cr", "4c", 0.0231, 0.25, 0.1753], ["Co", "4c", 0.1432, 0.25, 0.5604], ["As", "4c", 0.2707, 0.25, 0.8752]], "relaxed_in": "r²SCAN", "starting_structure": "a calculated one from the Open Quantum Materials Database"}, "ground_state": {"method": "r²SCAN", "program": "our DFT code", "energy_above_hull_meV_per_atom": 56, "magnetic_order": "ferrimagnetic"}, "notes_on_the_results": {"notes": ["The remaining notes are on the crystal's structure and ground state.", "Another structure of this formula, one from the Materials Project in space group P-62m, lies 9 meV per atom below the crystal.", "In its magnetic order, a distortion shifts atoms by up to 0.01 Å, which is averaged out in the structure that is given."]}, "run_times": {"this_property": ["Our DFT code, r²SCAN single point with Bader charges (12 atoms, 600 k-points, spin-polarised): 1.9 min on 16 vCPUs (AMD EPYC)."]}}